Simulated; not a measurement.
{"formula": "K3Cu3Th2S7", "space_group": "Cmcm", "property": "effective masses", "method": {"name": "r²SCAN without spin–orbit coupling or phonons, as the bare bands' conductivity masses, averaged over each edge's carriers at 300 K", "program": "The DFT code and BoltzTraP2 26.3.1", "known_error": "We have no test on the bands of thorium, whose masses depend strongly on the functional."}, "notes": ["A carrier's mass is the harmonic mean over directions.", "The distance to the next band is the least at one k-point, among the states within 0.1 eV of the edge.", "Values are capped at 50 mₑ. A heavier mass is only rough, and the interpolation's noise can make it far too light.", "In reality an actinide's 5f bands are much changed by spin–orbit coupling and by correlation, which are left out, so the figures for any edge that is made of them are only a rough guide.", "Coordinates of k are in the reciprocal axes of the conventional cell.", "The remaining notes are on the crystal's structure and ground state.", "r²SCAN puts Cu's and Ag's filled d levels too high, so such a compound's gap is typically 0.6 to 1.1 eV too narrow, and can close."], "values": {"electron_mass_mₑ": 1.4, "electron_masses_by_direction_mₑ": {"along a": 0.74, "along b": 1.2, "along c": 20}, "electron_density_of_states_mass_mₑ": 1.7, "effective_density_of_conduction_states_at_300_K_per_cm3": 5.6e+19, "conduction_bottom_at": "zone-boundary point k = (0, 1, 0)", "distance_to_the_next_conduction_band_eV": 0.0, "hole_mass_mₑ": 1.7, "hole_masses_by_direction_mₑ": {"along a": 0.56, "along b": "over 50", "along c": "over 50"}, "hole_density_of_states_mass_mₑ": 4.6, "effective_density_of_valence_states_at_300_K_per_cm3": 2.5e+20, "valence_top_at": "zone-boundary point k = (0, 1, 0)", "distance_to_the_next_valence_band_eV": 0.0}, "structure": {"cell": {"a": 4.057, "b": 14.174, "c": 24.697}, "sites": [["K", "4c", 0, 0.0692, 0.25], ["K", "8f", 0, 0.4541, 0.5619], ["Cu", "4c", 0, 0.3416, 0.25], ["Cu", "8f", 0, 0.2626, 0.037], ["Th", "8f", 0, 0.1905, 0.6418], ["S", "4c", 0, 0.7495, 0.25], ["S", "8f", 0, 0.1427, 0.532], ["S", "8f", 0, 0.1818, 0.1196], ["S", "8f", 0, 0.4345, 0.1728]], "relaxed_in": "r²SCAN", "starting_structure": "a measured one from the Crystallography Open Database"}, "ground_state": {"method": "r²SCAN", "program": "dft", "energy_above_hull_meV_per_atom": 0, "magnetic_order": "none"}, "notes_on_the_results": {"notes": ["Holes, whose edge lies at the zone-boundary point k = (0, 1, 0): 0.56 mₑ along a, 140 along b and 160 along c, with a harmonic mean of 1.66. Their density-of-states mass, with all bands and valleys, is 4.65 mₑ. At the edge's own wavevector, the next band lies 0.01 eV lower. Among the states within 0.1 eV of the edge, that vertical distance falls to zero.", "The remaining notes are on the crystal's structure and ground state.", "The crystal's relaxation began in space group Pbcn with 60 atoms in the primitive cell, and ended within 0.03 Å of the higher symmetry of space group Cmcm."]}, "run_times": {"this_property": ["r²SCAN single point with band energies, 5 runs (30 atoms, 20 k-points): from 12 s (bands at 28 k-points) to 2.2 min (bands at 320 k-points) on 16 vCPUs, summing to 4.6 min.", "BoltzTraP2, band interpolation and Boltzmann transport (30 atoms, 8 bands, 215 irreducible k-points): 3 s on 4 vCPUs (Intel Xeon).", "Together these used 74 vCPU-minutes."]}}